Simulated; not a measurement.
{"formula": "CaPdAs2", "space_group": "Cmcm", "property": "electric field gradients and quadrupole couplings", "method": {"name": "r²SCAN", "program": "dft", "known_error": "In our tests on 74 crystals, 83 quadrupole couplings of various elements lay typically 10% from the measured ones, and within 25% four times in five, though small ones can be far off."}, "notes": ["The gradients are for atoms at rest. Vzz is the tensor's principal value of largest size. A coupling is the size of eQVzz/h, for the isotope's tabulated quadrupole moment Q (Stone, IAEA, INDC(NDS)-0833, 2021)."], "caution": "Some of these results are doubtful; see the notes after them.", "structure": {"cell": {"a": 3.974, "b": 11.615, "c": 7.318}, "sites": [["Ca", "4c", 0, 0.1508, 0.25], ["Pd", "4c", 0, 0.8853, 0.25], ["As", "8f", 0, 0.3976, 0.0409]], "relaxed_in": "r²SCAN", "starting_structure": "a calculated one from the Alexandria database"}, "values": {"sites": {"Ca": {"Vzz_1e21_V_per_m2": 1.83, "asymmetry": 0.79, "isotope": "43Ca", "quadrupole_coupling_size_MHz": 1.81, "highest_NQR_line_MHz": 0.361}, "Pd": {"Vzz_1e21_V_per_m2": null}, "As": {"Vzz_1e21_V_per_m2": 15.9, "asymmetry": 0.41, "Vzz_axis": "towards a neighbouring As", "isotope": "75As", "quadrupole_coupling_size_MHz": 120, "highest_NQR_line_MHz": 61.5}}}, "ground_state": {"method": "r²SCAN", "program": "dft", "energy_above_hull_meV_per_atom": 62, "magnetic_order": "none"}, "notes_on_the_results": {"notes": ["In 10²¹ V/m², Vzz comes out as +10.7 (asymmetry 0.26) at Pd. That isn't given as a value, since it's what is left of large parts that cancel, on which our codes have disagreed.", "By Löwdin's projections, As's p orbital along the axis of Vzz holds 1.03 electrons, and the two across it 1.32 each on average. These counts move charge from anions to cations, so they compare only between sites with like neighbours, and to about 0.03 electron. In our tests such counts followed large changes of a gradient, but not always those of about 10%.", "At Ca, a coarser mesh of k-points may change the gradient by up to a quarter, or by 0.04 × 10²¹ V/m² where it is small."]}, "run_times": {"this_property": ["r²SCAN single point with electric field gradients, 2 runs (8 atoms): 7 s (1,152 k-points) and 29 s (2,400 k-points) on 16 vCPUs.", "r²SCAN single point (8 atoms, 540 k-points): 36 s on 4 vCPUs (Intel Xeon).", "Together these used 12 vCPU-minutes."]}}